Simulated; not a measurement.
{"formula": "La3Co2Al3", "space_group": "C2/m", "property": "surface energy and work function", "of": {"face": "(2 0 -1)", "termination": "half a plane of La, with La at 1.03 Å and Al at 1.22 Å beneath it as cut"}, "method": {"name": "r²SCAN on a slab", "program": "dft", "known_error": "In our r²SCAN tests, work functions were 0.2 eV too low on average and up to 0.7 (37 faces of 16 crystals), and five elements' mean surface energies within 21% of measurement; compounds' are untested."}, "notes": ["The slab has no spin, so any moment that Co would take up at the face is left out.", "The surface stress is rough: in our test on one face of a metal, it went from 0.8 to 1.9 N/m with the mesh and the thickness.", "The cut leaves half of one plane on each side, and a face that ends in a whole plane can have very different values.", "The slab is bare and stoichiometric. A learned potential (PET-OMat) chose its cut and starting positions, from which r²SCAN relaxed it, with its middle held. A reconstruction may have been missed, and no other thickness was tried.", "The remaining notes are on the crystal's structure and ground state.", "r²SCAN puts the magnetic metals Cr, Fe and Co too low in energy beside many of their compounds, so one that has been made can seem unstable, most of all where that element is among its competing phases."], "values": {"surface_energy_J_per_m2": 1.02, "work_function_eV": 2.59, "tensile_surface_stress_averaged_over_directions_N_per_m": 1.0, "outer_atoms_move_out_from_slab_middle_A": {"La": -0.16}}, "structure": {"cell": {"a": 16.234, "b": 4.485, "c": 4.967, "beta": 99.83}, "sites": [["La", "2a", 0, 0, 0], ["La", "4i", 0.1651, 0, 0.5571], ["Co", "4i", 0.2081, 0, 0.0708], ["Al", "2d", 0, 0.5, 0.5], ["Al", "4i", 0.3526, 0, 0.9735]], "relaxed_in": "r²SCAN", "starting_structure": "a calculated one from the Open Quantum Materials Database", "slab": {"atoms": 48, "thickness_A": 13.6, "surface_cell": {"a": 4.49, "b": 17.53, "gamma": 90.0}}}, "ground_state": {"method": "r²SCAN", "program": "dft", "energy_above_hull_meV_per_atom": 60, "magnetic_order": "none"}, "notes_on_the_results": {"notes": ["The cut breaks 20.4 La–Al (3.27 to 3.43 Å), 10.2 La–La (3.51 to 3.75 Å) and 7.6 La–Co (2.63 to 3.34 Å) bonds per nm², for the two new faces together.", "Another cut of this face gives 1.02 J/m², as the mean of its two sides."]}, "run_times": {"this_property": ["The learned potential PET-OMat, first guess at the structure, which DFT may not use (8 atoms): 6 s on 4 vCPUs (AMD EPYC).", "The learned potential PET-OMat, screening and relaxations of candidate slabs, 3 runs (at most 112 atoms): from 38 s (1 face) to 4.7 min (16 faces) on 16 vCPUs, summing to 6.0 min.", "r²SCAN relaxation in a fixed cell (16 atoms, 72 k-points, cell with vacuum, 5 steps): 1.9 min on 4 vCPUs (Intel Xeon 6975P-C).", "r²SCAN relaxation in a fixed cell, 4 runs (cell with vacuum): from 89 s (24 atoms, 36 k-points, 7 steps) to 5.4 min (48 atoms, 25 k-points, 6 steps) on 16 vCPUs (Intel Xeon), summing to 13 min.", "r²SCAN single point, 2 runs: 2.7 min (16 atoms, 143 k-points, cell with vacuum) and 3.1 min (8 atoms, 1,287 k-points) on 4 vCPUs (Intel Xeon).", "r²SCAN single point, 7 runs: from 45 s (8 atoms, 1,274 k-points) to 4.0 min (48 atoms, 49 k-points, cell with vacuum) on 16 vCPUs (Intel Xeon), summing to 13 min.", "r²SCAN single point (16 atoms, 686 k-points): 5 s on one H100 GPU.", "Together these used 9.3 vCPU-hours and 5 s of an H100.", "These runs were for 5 cuts of its faces together."]}}